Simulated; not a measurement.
{"formula": "Na2Sb2(C2O4)F6", "space_group": "C2/c", "property": "band gap", "method": {"name": "HSE06, without phonons or spin–orbit coupling, but for the values that name the coupling", "program": "dft"}, "notes": ["The change that spin–orbit coupling makes to the gap is from HSE06 made self-consistent with it.", "Coordinates of k are in the reciprocal axes of the conventional cell."], "values": {"band_gap_eV": 4.63, "gap_type": "indirect", "valence_top_at": "zone-boundary point k = (0.5, 0.5, 0)", "conduction_bottom_at": "zone-boundary point k = (1, 0, 0)", "least_direct_gap_eV": 4.73, "least_direct_gap_at": "zone-boundary point k = (0.5, 0.5, 0)", "band_gap_with_spin_orbit_eV": 4.63, "least_direct_gap_with_spin_orbit_eV": 4.73}, "structure": {"cell": {"a": 17.191, "b": 6.349, "c": 8.217, "beta": 97.93}, "sites": [["Na", "8f", 0.2094, 0.1151, 0.3225], ["Sb", "8f", 0.1055, 0.3772, 0.8901], ["C", "8f", 0.0322, 0.0729, 0.4719], ["O", "8f", 0.0288, 0.2641, 0.5045], ["O", "8f", 0.0833, 0.0131, 0.897], ["F", "8f", 0.1335, 0.3079, 0.1223], ["F", "8f", 0.1925, 0.411, 0.4564], ["F", "8f", 0.1966, 0.2338, 0.8116]], "relaxed_in": "r²SCAN", "starting_structure": "a measured one from the Crystallography Open Database"}, "ground_state": {"method": "r²SCAN", "program": "dft", "energy_above_hull_meV_per_atom": 29, "band_gap_eV": 3.47, "band_gap_with_spin_orbit_eV": 3.47, "magnetic_order": "none"}, "notes_on_the_results": {"on_the_method": {"known_error": "In our tests on crystals other than halides to which it gave 4 to 6 eV, HSE06 missed 14 measured band gaps by 0.4 eV on average, nearly always too narrow, and 28 edges of absorption by as much, either way."}}, "run_times": {"this_property": ["HSE06 single point with band energies, 2 runs (32 atoms): 31 s (10 k-points, bands at 3 k-points) and 34 s (15 k-points, bands at 5 k-points) on 16 vCPUs (AMD EPYC).", "HSE06+SOC single point with band energies (32 atoms, 10 k-points, bands at 3 k-points): 2.3 min on 32 vCPUs (AMD EPYC).", "Together these used 91 vCPU-minutes."]}}